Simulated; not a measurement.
{"formula": "Ca2MnNi3Ge4", "space_group": "P-4m2", "property": "magnetocrystalline anisotropy and orbital moments", "method": {"name": "r²SCAN with spin–orbit coupling, in the projected form, by second variation, summed by tetrahedra", "program": "dft", "known_error": "On 20 ferromagnetic metals in our tests, given their measured structures and orders, it had the measured easy direction for 16 and the anisotropy constant within a factor of two for 10, but another order can reverse its sign. r²SCAN has no unique form for spins that can tilt. On 60 random magnets with small cells, in the DFT code but with smearing, older PAW data and coarser k-meshes, the spin–orbit part in its multicollinear form, which we trust less, differed from the projected form's by a median of 21%, and had the other sign for 6. In the projected form, second variation came within 10% of self-consistent runs for 56 of the 58 of those that had both."}, "notes": ["In the calculated order, spins are opposed in half of the Mn–Mn pairs at 4.06 Å and in all at 5.74 Å. The real crystal's pattern can be another.", "The anisotropy is for 0 K, and includes the dipolar energy. We haven't tested the orbital moments against measurements.", "An element's sites are numbered as they come in the structure.", "The remaining notes are on the crystal's structure and ground state.", "A non-collinear magnetic order, of which none was calculated, may be lower.", "r²SCAN can give a metal moments that are too large, or that the real one lacks, and can choose the wrong order."], "values": {"anisotropy_constant_MJ_per_m3": 0.059, "anisotropy_energy_meV_per_magnetic_atom": 0.061, "easy_axis": "c", "hard_axis": "b", "direction_is_clear_of_the_k_point_error": true, "orbital_moments_μB": {"spins along c": {"Mn": 0.012, "Ge3": 0.003}, "spins along a": {"Mn": 0.014, "Ge3": 0.002}}}, "structure": {"cell": {"a": 4.062, "c": 10.094}, "sites": [["Ca", "2g", 0, 0.5, 0.2562], ["Mn", "1a", 0, 0, 0], ["Ni", "1b", 0.5, 0.5, 0], ["Ni", "2g", 0, 0.5, 0.6222], ["Ge", "1c", 0.5, 0.5, 0.5], ["Ge", "1d", 0, 0, 0.5], ["Ge", "2g", 0, 0.5, 0.8585]], "relaxed_in": "r²SCAN", "starting_structure": "a calculated one from the Alexandria database"}, "ground_state": {"method": "r²SCAN", "program": "dft", "energy_above_hull_meV_per_atom": 42, "magnetic_order": "antiferromagnetic"}, "notes_on_the_results": {"notes": ["Spin–orbit coupling is added to the collinear state by second variation. In r²SCAN the spin moments within atomic spheres are Mn ±3.51; Ge3 ±0.09 and 0.00 μB.", "The easiest direction is c. Spins along a cost 0.061 meV per magnetic atom more, and along b, the hardest, 0.112. The barrier between the first two is K = 0.059 MJ/m³, to within about 0.010 from the k-points and how they are summed. The order has less symmetry than the crystal, and this is for the domain whose spins are reversed by the shortest step along b and kept by that along a.", "In meV per magnetic atom, the energy along a less that along c is made of +0.086 from spin–orbit coupling in second variation with smearing, −0.006 from removing the smearing and −0.019 from the dipolar fields between the atoms (without a sample's shape). Half the change in each element's spin–orbit energy is Ca +0.001, Mn +0.117, Ni +0.005, Ge −0.035. That splits what two elements cause together equally between them, and would add up to the first part if second order were exact.", "Orbital moments are means over a site's atoms, projected on orthogonalised (Löwdin) atomic orbitals, in second variation, and positive where parallel to the atom's spin.", "The dipolar part is summed over the spin density of the run without spin–orbit coupling. It leaves out each atom's field on itself, taking an atom to be all the points that lie nearest to it. With touching spheres as the atoms, it would be −0.018 meV per magnetic atom, in place of −0.019.", "In its projected form, r²SCAN sees the spin density only along the direction that is being tested, so a tilt of the spins away from that direction has no exchange field.", "The finest k-mesh has 1,080 points. The directions' energies are summed on it by tetrahedra, which have no smearing but converge more slowly with the k-mesh. The density, the spin and orbital moments and the elements' shares have a Gaussian smearing of 0.1 eV. The PAW data and the cutoff, of 528 eV, are the defaults of the DFT code."]}, "run_times": {"this_property": ["r²SCAN single point (20 atoms, 135 k-points, spin-polarised): 56 s on 8 vCPUs (Intel Xeon).", "NumPy and SciPy, dipolar sum over the spin density: 10 s on 8 vCPUs (Intel Xeon).", "r²SCAN single point with force-theorem magnetic anisotropy, continued from the converged state (20 atoms, 135 k-points, 1,080-point k-mesh for the non-self-consistent bands, spin-polarised): 13 min on 8 vCPUs (Intel Xeon).", "Together these used 1.8 vCPU-hours."]}}